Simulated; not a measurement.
{"material": "amorphous Al₂SiO₅", "defect": "O vacancy", "method": "These results are calculated by density functional theory, in the hybrid HSE06 unless a key names another functional. The film is modelled by 6 periodic cells, with no surface, which were chosen from 8 for a low energy, a wide gap and few dangling bonds. First the learned potential PET-MAD-S 1.6 quenched them from the melt at about 70 K/ps, with springs to keep hot anions from pairing. r²SCAN then aged each by keeping whichever of over 100 local disturbances lowered it, and r²SCAN+rVV10 relaxed it to zero stress. Plain r²SCAN then relaxed its atoms once more. Each site is a random O atom of a cell. The film only relaxes about the defect, and isn't melted or annealed with it. The search can move the defect by a bond or more, and to another place at each charge. Our plane-wave PAW DFT code relaxed each charge at fixed volume and spin, first in r²SCAN (500 eV) from distorted starts and from the neighbouring charges' structures, and then in HSE06 (450 eV) from the best of those, at the k-point (¼, ¼, ¼), with Γ too for the band edges. Spin–orbit coupling and zero-point motion are left out. Charged cells have Kumagai and Oba's correction, and vertical levels that of Gake et al., both in our own code, with the film's dielectric constants from perturbation theory in r²SCAN, at Γ in one to three of its cells.", "known_error": "In our tests, mostly on vacancies, H and main-group guests in oxides and nitrides, a site's thermodynamic level in HSE06 moved by 0.05 eV in VASP at the same structures (root mean square), by 0.2 in a cell four times as large, and by 0.2 with 60% more starts, which moved a mean of six sites by 0.1. Most hardly moved, and a few by 1 eV or more. Those starts moved HSE06's vertical levels by 0.4 eV, and formation energies in both HSE06 and r²SCAN by 0.2, apart from two sites in Si₃N₄. Where we compared them, HSE06's gaps of such cells lay from about 1.5 eV under measured ones (SiO₂ and AlN) to about 1 over (Nb₂O₅), so whether a level near an edge is in a real film's gap isn't settled.", "check_against_measurements": "In HSE06, eleven vertical levels in amorphous oxides were 0.9 eV from measured absorption, photoemission and detrapping energies (root mean square), which misses our bar of 0.6, though an absorption also has the attraction that these leave out. The error in a change was 1.2 eV, against 2.1 for predicting none. HSE06's thermodynamic levels in two silicate glasses failed against redox potentials in melts: under 80% of pairs were in order, and changes were worse than predicting none. A melt compensates each charge and these cells don't, and the errors follow the defect's charge, by about 1 eV for each unit.", "warnings": ["Some of these results are doubtful; see the notes after them."], "definitions": "A level is the Fermi level at which two relaxed charges are equal in energy, whatever barrier lies between them. A vertical level keeps the atoms of its first charge, and has no attraction between electron and hole. Each method's edges are its own highest filled and lowest empty levels of the same cell with nothing added. They can be tail states, and they and the film's own traps can lie on the miscoordinated atoms that a fast quench leaves. U is the level at which a charge gains an electron less that at which it loses one. It is given only at sites where every carrier is on or beside the defect, so its mean needn't be the difference of the mean levels. A carrier counts as spread if under about half of it lies in a sphere of 15 atoms' volume. So small a cell can't hold a shallow, hydrogen-like state. A state with no unpaired electron is spin-restricted. Each method has its own state of each charge, which is the lowest that it found, except that one with a spread carrier has to be 0.7 eV lower to count, and one with a carrier trapped elsewhere 0.5 eV. Charges that weren't tried can be lower, as the film itself can trap further carriers. A bond is any contact within 0.45 Å of the covalent radii's sum that no third atom bridges at over 80°. Formation energies have the Fermi level at the method's own valence edge, and exchange atoms with O₂ molecules. They leave out what the glass itself gained, where undoing the defect shows a gain. That as first relaxed is of the vacancy where it was made, with no search.", "charges_tried": ["+2", "+1", "0", "−1", "−2"], "sites": 6, "levels": [{"charges": "+2/+1", "above_valence_edge_in_hse06_ev": {"mean": 4.18, "standard_deviation": 0.6, "sites": 6}, "below_conduction_edge_in_hse06_ev": {"mean": 1.56, "standard_deviation": 0.64, "sites": 6}, "above_valence_edge_by_site_in_hse06_ev": [4.62, 3.78, 4.03, 3.32, 4.97, 4.37], "above_valence_edge_in_r2scan_ev": {"mean": 3.22, "standard_deviation": 0.61, "sites": 6}}, {"charges": "+1/0", "above_valence_edge_in_hse06_ev": {"mean": 2.63, "standard_deviation": 0.77, "sites": 6}, "below_conduction_edge_in_hse06_ev": {"mean": 3.11, "standard_deviation": 0.76, "sites": 6}, "above_valence_edge_by_site_in_hse06_ev": [3.03, 2.67, 1.85, 3.79, 2.68, 1.74], "above_valence_edge_in_r2scan_ev": {"mean": 1.83, "standard_deviation": 0.8, "sites": 6}}, {"charges": "0/−1", "above_valence_edge_in_hse06_ev": {"mean": 5.43, "standard_deviation": 0.63, "sites": 6}, "below_conduction_edge_in_hse06_ev": {"mean": 0.31, "standard_deviation": 0.6, "sites": 6}, "above_valence_edge_by_site_in_hse06_ev": [5.35, 5.85, 6.17, 4.35, 5.63, 5.25], "above_valence_edge_in_r2scan_ev": {"mean": 4.52, "standard_deviation": 0.67, "sites": 6}, "notes_on_hse06": ["At 2 of the 6 sites it lies above the conduction edge, so charge −1 is at best metastable."]}, {"charges": "−1/−2", "above_valence_edge_in_hse06_ev": {"mean": 5.21, "standard_deviation": 0.36, "sites": 6}, "below_conduction_edge_in_hse06_ev": {"mean": 0.52, "standard_deviation": 0.45, "sites": 6}, "above_valence_edge_by_site_in_hse06_ev": [4.95, 5.29, 4.61, 5.5, 5.47, 5.47], "above_valence_edge_in_r2scan_ev": {"mean": 4.42, "standard_deviation": 0.37, "sites": 6}}, {"charges": "+2/0", "above_valence_edge_in_hse06_ev": {"mean": 3.4, "standard_deviation": 0.39, "sites": 6}, "below_conduction_edge_in_hse06_ev": {"mean": 2.33, "standard_deviation": 0.41, "sites": 6}, "above_valence_edge_by_site_in_hse06_ev": [3.82, 3.22, 2.94, 3.56, 3.82, 3.06], "above_valence_edge_in_r2scan_ev": {"mean": 2.52, "standard_deviation": 0.39, "sites": 6}}, {"charges": "0/−2", "above_valence_edge_in_hse06_ev": {"mean": 5.32, "standard_deviation": 0.25, "sites": 6}, "below_conduction_edge_in_hse06_ev": {"mean": 0.42, "standard_deviation": 0.29, "sites": 6}, "above_valence_edge_by_site_in_hse06_ev": [5.15, 5.57, 5.39, 4.92, 5.55, 5.36], "above_valence_edge_in_r2scan_ev": {"mean": 4.47, "standard_deviation": 0.29, "sites": 6}}], "vertical_levels": [{"from_charge": "+2", "to_charge": "+1", "above_valence_edge_in_hse06_ev": {"mean": 5.26, "standard_deviation": 0.07, "sites": 2}, "below_conduction_edge_in_hse06_ev": {"mean": 0.49, "standard_deviation": 0.06, "sites": 2}, "above_valence_edge_by_site_in_hse06_ev": [null, 5.2, null, 5.31, null, null], "notes_on_hse06": ["At 4 of the 6 sites there is no value, as a carrier lay away from the defect, the orbital nearest the gap wasn't the defect's, the changed state wasn't found on it, or a calculation failed. The mean leaves such sites out."]}, {"from_charge": "+1", "to_charge": "+2", "above_valence_edge_in_hse06_ev": {"mean": 0.95, "standard_deviation": 1.05, "sites": 6}, "below_conduction_edge_in_hse06_ev": {"mean": 4.79, "standard_deviation": 1.08, "sites": 6}, "above_valence_edge_by_site_in_hse06_ev": [1.87, 2.0, -0.21, 1.11, -0.46, 1.38], "notes_on_hse06": ["At 2 of the 6 sites it lies within the valence band."]}, {"from_charge": "+1", "to_charge": "0", "above_valence_edge_in_hse06_ev": {"mean": 5.37, "standard_deviation": 0.63, "sites": 6}, "below_conduction_edge_in_hse06_ev": {"mean": 0.37, "standard_deviation": 0.67, "sites": 6}, "above_valence_edge_by_site_in_hse06_ev": [5.73, 5.91, 4.61, 5.93, 4.55, 5.51], "notes_on_hse06": ["At 2 of the 6 sites it lies within the conduction band."]}, {"from_charge": "0", "to_charge": "+1", "above_valence_edge_in_hse06_ev": {"mean": -0.04, "standard_deviation": 0.31, "sites": 6}, "below_conduction_edge_in_hse06_ev": {"mean": 5.78, "standard_deviation": 0.3, "sites": 6}, "above_valence_edge_by_site_in_hse06_ev": [0.12, 0.48, -0.12, -0.26, -0.04, -0.41], "notes_on_hse06": ["At 4 of the 6 sites it lies within the valence band."]}, {"from_charge": "−1", "to_charge": "0", "above_valence_edge_in_hse06_ev": {"mean": 3.03, "standard_deviation": 0.8, "sites": 6}, "below_conduction_edge_in_hse06_ev": {"mean": 2.71, "standard_deviation": 0.85, "sites": 6}, "above_valence_edge_by_site_in_hse06_ev": [3.52, 3.92, 2.23, 1.92, 3.59, 2.99]}, {"from_charge": "−1", "to_charge": "−2", "above_valence_edge_in_hse06_ev": {"mean": 6.74, "standard_deviation": 0.36, "sites": 5}, "below_conduction_edge_in_hse06_ev": {"mean": -1.0, "standard_deviation": 0.44, "sites": 5}, "above_valence_edge_by_site_in_hse06_ev": [6.99, null, 6.15, 6.77, 7.07, 6.7], "notes_on_hse06": ["At 5 of the 6 sites it lies within the conduction band.", "At 1 of the 6 sites there is no value, as a carrier lay away from the defect, the orbital nearest the gap wasn't the defect's, the changed state wasn't found on it, or a calculation failed. The mean leaves such sites out."]}, {"from_charge": "−2", "to_charge": "−1", "above_valence_edge_in_hse06_ev": {"mean": 3.31, "standard_deviation": 0.65, "sites": 6}, "below_conduction_edge_in_hse06_ev": {"mean": 2.43, "standard_deviation": 0.7, "sites": 6}, "above_valence_edge_by_site_in_hse06_ev": [2.34, 3.1, 3.29, 3.99, 3.08, 4.08]}], "u_by_charge_in_hse06_ev": {"+1": {"mean": -1.56, "standard_deviation": 1.13, "sites": 6}, "0": {"mean": 2.81, "standard_deviation": 1.29, "sites": 6}, "−1": {"mean": -0.22, "standard_deviation": 0.9, "sites": 6}}, "neutral_formation_energy_as_first_relaxed_in_hse06_ev": {"mean": 5.91, "standard_deviation": 0.79, "sites": 6}, "neutral_formation_energy_as_first_relaxed_in_r2scan_ev": {"mean": 6.15, "standard_deviation": 0.81, "sites": 6}, "states_in_hse06": [{"charge": "+2", "sites_where_it_is_the_lowest_of_the_charges_tried_somewhere_in_the_gap": 6, "sites_by_unpaired_electrons": {"0": 6}, "formation_energy_in_hse06_ev": {"mean": -1.45, "standard_deviation": 0.36, "sites": 6}, "formation_energy_in_r2scan_ev": {"mean": 0.53, "standard_deviation": 0.37, "sites": 6}}, {"charge": "+1", "sites_by_where_its_carriers_lie": {"on or beside the defect": 6}, "sites_where_it_is_the_lowest_of_the_charges_tried_somewhere_in_the_gap": 1, "sites_by_unpaired_electrons": {"1": 6}, "sites_by_element_with_most_spin": {"Al": 3, "Si": 3}, "formation_energy_in_hse06_ev": {"mean": 2.73, "standard_deviation": 0.55, "sites": 6}, "formation_energy_in_r2scan_ev": {"mean": 3.75, "standard_deviation": 0.59, "sites": 6}}, {"charge": "0", "sites_by_where_its_carriers_lie": {"on or beside the defect": 6}, "sites_where_it_is_the_lowest_of_the_charges_tried_somewhere_in_the_gap": 6, "sites_by_unpaired_electrons": {"0": 6}, "formation_energy_in_hse06_ev": {"mean": 5.36, "standard_deviation": 0.45, "sites": 6}, "formation_energy_in_r2scan_ev": {"mean": 5.58, "standard_deviation": 0.45, "sites": 6}}, {"charge": "−1", "sites_by_where_its_carriers_lie": {"on or beside the defect": 6}, "sites_where_it_is_the_lowest_of_the_charges_tried_somewhere_in_the_gap": 2, "sites_by_unpaired_electrons": {"1": 6}, "sites_by_element_with_most_spin": {"Al": 4, "Si": 2}, "formation_energy_in_hse06_ev": {"mean": 10.79, "standard_deviation": 0.59, "sites": 6}, "formation_energy_in_r2scan_ev": {"mean": 10.09, "standard_deviation": 0.64, "sites": 6}}, {"charge": "−2", "sites_by_where_its_carriers_lie": {"on or beside the defect": 6}, "sites_where_it_is_the_lowest_of_the_charges_tried_somewhere_in_the_gap": 6, "sites_by_unpaired_electrons": {"0": 6}, "formation_energy_in_hse06_ev": {"mean": 16.0, "standard_deviation": 0.61, "sites": 6}, "formation_energy_in_r2scan_ev": {"mean": 14.51, "standard_deviation": 0.69, "sites": 6}}], "film": {"cells": 6, "atoms_in_a_cell": {"Al": 28, "O": 70, "Si": 14}, "atoms_of_all_its_cells_by_number_of_bonds_in_r2scan": {"Al": {"4": 94, "5": 68, "6": 6}, "O": {"2": 172, "3": 244, "4": 4}, "Si": {"4": 80, "5": 4}}, "density_in_r2scan_rvv10_g_per_cm3": 2.79, "static_dielectric_constant_in_r2scan": 6.5, "electronic_dielectric_constant_in_r2scan": 2.54, "gap_in_hse06_ev": 5.74, "gap_in_r2scan_ev": 4.6, "cells_found_to_trap_one_hole_stably_with_nothing_added_in_hse06": "6 of 6", "level_of_that_hole_above_valence_edge_in_hse06_ev": {"mean": 0.53, "standard_deviation": 0.25, "sites": 6}, "cells_found_to_trap_one_electron_stably_with_nothing_added_in_hse06": "3 of 6"}, "notes_on_the_results": {"warnings": ["HSE06 often shares a hole between two O in silica, as at five of our six sites of Al there, where spin resonance finds it on one."]}, "run_times": ["a batch of r²SCAN relaxations in our DFT code, 222 runs (111 to 112 atoms): 14 to 1,550 s each on 16 vCPUs (AMD EPYC, Intel Xeon).", "a batch of r²SCAN single points in our DFT code, 6 runs (112 atoms): 9 to 12 s each on 16 vCPUs (AMD EPYC).", "a batch of HSE06 relaxations in our DFT code, 48 runs (2 to 112 atoms): 22 to 423 s each on 16 vCPUs (AMD EPYC).", "a batch of HSE06 single points in our DFT code, 12 runs (111 to 112 atoms): 20 to 884 s each on 16 vCPUs (AMD EPYC)."]}